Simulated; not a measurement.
{"formula": "MnAl2", "space_group": "I4_1/amd", "property": "magnetocrystalline anisotropy and orbital moments", "method": {"name": "r²SCAN with spin–orbit coupling, in the projected form, by second variation, summed by tetrahedra, without the spins' canting", "program": "dft", "known_error": "On 20 ferromagnetic metals in our tests, given their measured structures and orders, it had the measured easy direction for 16 and the anisotropy constant within a factor of two for 10, but another order can reverse its sign. r²SCAN has no unique form for spins that can tilt. On 60 random magnets with small cells, in the DFT code but with smearing, older PAW data and coarser k-meshes, the spin–orbit part in its multicollinear form, which we trust less, differed from the projected form's by a median of 21%, and had the other sign for 6."}, "notes": ["The anisotropy field is 2K/M, the magnetic hardness is √(K/μ₀M²), and the bound on the energy product is for a coercivity as large as that field.", "The anisotropy is for 0 K, and includes the dipolar energy. We haven't tested the orbital moments against measurements.", "An element's sites are numbered as they come in the structure.", "The remaining notes are on the crystal's structure and ground state.", "r²SCAN can give a metal moments that are too large, or that the real one lacks, and can choose the wrong order.", "r²SCAN's large moments on Mn made several metals' volumes over 5% too large in our tests."], "structure": {"origin_choice": 2, "cell": {"a": 3.82, "c": 23.245}, "sites": [["Mn", "8e", 0, 0.25, 0.295], ["Al", "8e", 0, 0.25, 0.125], ["Al", "8e", 0, 0.25, 0.7888]], "relaxed_in": "r²SCAN", "starting_structure": "a calculated one from the Alexandria database"}, "values": {"anisotropy_constant_MJ_per_m3": 0.11, "anisotropy_energy_meV_per_magnetic_atom": 0.029, "easy_axis": "c", "direction_is_clear_of_the_k_point_error": true, "anisotropy_field_T": 0.36, "magnetic_hardness_parameter": 0.48, "bound_on_the_energy_product_kJ_per_m3": 118, "spin_magnetisation_T": 0.77, "orbital_moments_μB": {"spins along c": {"Mn": 0.025, "Al2": -0.002}, "spins along a": {"Mn": 0.023, "Al2": -0.001}}}, "ground_state": {"method": "r²SCAN", "program": "dft", "energy_above_hull_meV_per_atom": 18, "magnetic_order": "ferromagnetic"}, "notes_on_the_results": {"notes": ["Spin–orbit coupling is added to the collinear state by second variation. In r²SCAN the spin moments within atomic spheres are Mn 3.01, Al1 −0.08, Al2 −0.10 μB.", "The easy axis is c. Spins at right angles to it, along a, cost 0.0292 meV per magnetic atom more, so K = 0.110 MJ/m³, to within about 0.018 from the k-points and how they are summed.", "In meV per magnetic atom, the energy along a less that along c is made of +0.0118 from spin–orbit coupling in second variation with smearing, +0.0093 from removing the smearing and +0.0081 from the dipolar fields between the atoms (without a sample's shape). Half the change in each element's spin–orbit energy is Mn +0.0094, Al +0.0017. That splits what two elements cause together equally between them, and would add up to the first part if second order were exact. The shares leave out what removing the smearing adds, so they are at best a rough guide to which element causes the anisotropy.", "Orbital moments are means over a site's atoms, projected on orthogonalised (Löwdin) atomic orbitals, in second variation, and positive where parallel to the atom's spin.", "The dipolar part is summed over the spin density of the run without spin–orbit coupling. It leaves out each atom's field on itself, taking an atom to be all the points that lie nearest to it. With touching spheres as the atoms, it would be +0.0072 meV per magnetic atom, in place of +0.0081.", "In its projected form, r²SCAN sees the spin density only along the direction that is being tested, so a tilt of the spins away from that direction has no exchange field. Symmetry lets the spins cant when they lie along some of these directions. The projected form leaves out the energy of that canting, which can exceed the whole anisotropy, and reverse its sign.", "The finest k-mesh has 2,304 points. The directions' energies are summed on it by tetrahedra, which have no smearing but converge more slowly with the k-mesh. The density, the spin and orbital moments and the elements' shares have a Gaussian smearing of 0.1 eV. The PAW data and the cutoff, of 528 eV, are the defaults of the DFT code."]}, "run_times": {"this_property": ["r²SCAN single point (12 atoms, 288 k-points, spin-polarised): 16 s on 4 vCPUs (Intel Xeon).", "NumPy and SciPy, dipolar sum over the spin density: 7 s on 4 vCPUs (Intel Xeon).", "r²SCAN single point with force-theorem magnetic anisotropy, continued from the converged state (12 atoms, 288 k-points, 2,304-point k-mesh for the non-self-consistent bands, spin-polarised): 2.2 min on 4 vCPUs (Intel Xeon).", "Together these used 10 vCPU-minutes."]}}